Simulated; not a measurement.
{"formula": "Mg2ZrS4", "space_group": "Cmcm", "property": "band gap", "method": {"name": "HSE06, without phonons or spin–orbit coupling, but for the values that name the coupling", "program": "dft", "known_error": "In our tests on 150 semiconductors to which it gave 1 to 4 eV, HSE06 missed the measured gap by 0.3 eV on average, and was up to about 1 eV too narrow in ionic ones."}, "notes": ["Coordinates of k are in the reciprocal axes of the conventional cell."], "values": {"band_gap_eV": 1.08, "gap_type": "indirect", "valence_top_at": "Γ", "conduction_bottom_at": "zone-boundary point k = (0, 1, 0)", "least_direct_gap_eV": 1.36, "least_direct_gap_at": "Γ", "band_gap_with_spin_orbit_eV": 1.08}, "structure": {"cell": {"a": 3.554, "b": 12.147, "c": 12.218}, "sites": [["Mg", "8f", 0, 0.3749, 0.0656], ["Zr", "4c", 0, 0.1226, 0.25], ["S", "4a", 0, 0, 0], ["S", "4c", 0, 0.4695, 0.25], ["S", "8f", 0, 0.2796, 0.6214]], "relaxed_in": "r²SCAN", "starting_structure": "a calculated one from the Alexandria database"}, "ground_state": {"method": "r²SCAN", "program": "dft", "energy_above_hull_meV_per_atom": 67, "band_gap_eV": 0.67, "magnetic_order": "none"}, "notes_on_the_results": {"notes": ["Spin–orbit coupling doesn't change the gap in r²SCAN on this structure, and so is taken not to change HSE06's."]}, "run_times": {"this_property": ["HSE06 single point with band energies (14 atoms, 96 k-points, bands at 3 k-points): 31 s on 16 vCPUs (AMD EPYC).", "r²SCAN+SOC single point with band energies (14 atoms, 80 k-points, with a search for the band edges over many further k-points): 14 s on 16 vCPUs (AMD EPYC).", "Together these used 12 vCPU-minutes.", "Of these, the runs added for a study of the band edges with spin–orbit coupling (methods run: r²SCAN+SOC) used 3.7 vCPU-minutes.", "A calculation may also rest on runs that weren't added for it."]}}